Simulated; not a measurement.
{"series": "Selective deposition: CoCp(CO)₂ [dicarbonyl(cyclopentadienyl)cobalt], after each inhibitor, on two surfaces. The first is bare Cu(111), and the second is amorphous SiO₂ with 4.1 OH per nm²", "what_changes": "the inhibitor", "about": "These values are gathered from the members' own records, and the series may have further members that aren't given here. A pair of members is compared in the methods that have both. The methods disagree on it if two put it in opposite orders, each by more than any stated margin, and it's otherwise too close to tell if one is within that margin. Signs are counted likewise. A percentage is null where the mean size is within the margin. Agreement between methods doesn't show that they're right.", "quantities": [{"quantity": "the inhibitor's binding energy on the first clean surface less that on the second, in eV, which is negative where the first binds it more strongly", "methods_and_checks": ["Plane-wave PAW DFT, on periodic slabs. Learned potentials quenched any glass and proposed the poses and paths, and r²SCAN+rVV10 refined the lowest, so it gives the structures, bond lengths and charges. The other functionals' energies are single points on those structures, with hybrids only where the slab has a gap. A lower pose or path may exist, and only a few sorts of first reaction were searched. This method's transition states missed our check against measurements: r²SCAN+rVV10 put 18 of 19, mostly of small molecules on silicon and metals, lower against the gas than experiments do, and was off by 0.38 eV on average (76% of their mean size, or 3.7 decades in a rate at 250 °C), and rev-vdW-DF2 by 0.30 eV (59%). A second check judged r²SCAN+rVV10's mean errors by pass marks that we fixed beforehand. Its measurements are mostly of small molecules, and its desorptions mostly of weakly bound ones, near 200 K. The 55 free-energy barriers to desorption from metals were 22% off, mostly too high, which passes, but is no better than guessing one value for all (rev-vdW-DF2 was 30% off, mostly too low, and misses). Without Au and Ag r²SCAN+rVV10's error is 32%, which would miss. The 31 on bare oxides and graphite were 18% off, which passes (rev-vdW-DF2 was 29% off, and misses). The 20 prefactors of desorption were 1.5 decades off, mostly too high, which only just passes, but is no better than guessing one value for all. The 16 free-energy barriers to a first reaction on metals were 26% off, mostly too low, which misses (rev-vdW-DF2 was 26% off, mostly too low, and misses). The 14 free-energy barriers to a layer's decomposition on metals were 51% off, mostly too high, which misses, and is no better than guessing one value for all (rev-vdW-DF2 was 50% off, and misses). The worst was four times too high, in a perfect layer that left its fragments no free site, and 3 more layers gave no value. The 10 chances that a precursor reacts at a collision were 4.2 decades off, too high in 8, which misses, and is no better than guessing one value for all (rev-vdW-DF2 was 4.0 decades off, too high in 8, and misses). About half of those references are our estimates from the dose that saturates a face, whereas the calculation is for its best site. The 12 chances that H₂ or CH₄ reacts at a collision with a metal were 1.6 decades off, too high in 12, which passes (rev-vdW-DF2 was 1.0 decades off, too high in 10, and passes). The 43 full layers' densities were 27% off, which misses. On metals the outcome was right for 42 of 43 molecules that react on heating, and 18 of 27 that leave whole, which misses. Another 5 of its slowest cases hadn't ended. No rate was checked for a precursor of Mo, Ru or Hf, on a native oxide, or for any precursor on a layer. These are calculated steps on ideal slabs, and no forecast of whether or where a film grows, even where the methods agree. A rule that we built on such steps called 22 of 50 published cases of selective deposition rightly (44%), where always saying “no selectivity” gets 25."], "members": [{"member": "AcOH [acetic acid]", "r²SCAN+rVV10": 0.43, "rev-vdW-DF2": 0.58, "optB88-vdW": 0.66}, {"member": "BuSH [butanethiol]", "r²SCAN+rVV10": -0.2, "rev-vdW-DF2": -0.01, "optB88-vdW": 0.15}, {"member": "Hacac [acetylacetone (enol)]", "r²SCAN+rVV10": 0.34, "rev-vdW-DF2": 0.53, "optB88-vdW": 0.63}, {"member": "SiMe₂(NMe₂)₂ [bis(dimethylamino)dimethylsilane]", "r²SCAN+rVV10": 0.14, "rev-vdW-DF2": 0.46, "optB88-vdW": 0.51}, {"member": "SiMe₃(NMe₂) [(dimethylamino)trimethylsilane]", "r²SCAN+rVV10": 0.15, "rev-vdW-DF2": 0.4, "optB88-vdW": 0.49}, {"member": "aniline", "r²SCAN+rVV10": -0.05, "rev-vdW-DF2": 0.17, "optB88-vdW": 0.34}], "agreement": {"margin": 0.05, "all methods": {"on_each_member's_sign": {"agree": 4, "disagree": 1, "too_close_to_tell": 1}, "on_each_pair's_order": {"agree": 13, "disagree": 0, "too_close_to_tell": 2}}, "rev-vdW-DF2 against r²SCAN+rVV10": {"on_each_member's_sign": {"agree": 4, "disagree": 0, "too_close_to_tell": 2}, "on_each_pair's_order": {"agree": 13, "disagree": 0, "too_close_to_tell": 2}, "mean_difference": 0.22, "mean_absolute_difference_as_percent_of_the_mean_size": 100.8, "mean_absolute_difference_in_changes_between_members_as_percent_of_their_mean_size": 24.5}, "optB88-vdW against r²SCAN+rVV10": {"on_each_member's_sign": {"agree": 4, "disagree": 1, "too_close_to_tell": 1}, "on_each_pair's_order": {"agree": 13, "disagree": 0, "too_close_to_tell": 2}, "mean_difference": 0.328, "mean_absolute_difference_as_percent_of_the_mean_size": 150.4, "mean_absolute_difference_in_changes_between_members_as_percent_of_their_mean_size": 24.2}}}]}